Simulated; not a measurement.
{"formula": "Th2OsI2", "space_group": "R-3m", "property": "electric field gradients and quadrupole couplings", "method": {"name": "r²SCAN+rVV10", "program": "dft", "known_error": "These runs use's own PAW data, which differ from the ground state's."}, "notes": ["The gradients are for atoms at rest. Vzz is the tensor's principal value of largest size. A coupling is the size of eQVzz/h, for the isotope's tabulated quadrupole moment Q (Stone, IAEA, INDC(NDS)-0833, 2021).", "Spin–orbit coupling is left out, which can move the gradients at and beside Th, Os and I. In our tests it moved some heavy elements' by next to nothing, and Bi's in Bi₂Se₃ by over half.", "We haven't compared a gradient at Th and Os with measurement, so the known error doesn't cover it."], "caution": "Some of these results are doubtful; see the notes after them.", "values": {"sites": {"Th": {"Vzz_1e21_V_per_m2": -16.5, "asymmetry": 0.0, "isotope": "229Th", "quadrupole_coupling_size_MHz": 1244, "highest_NQR_line_MHz": 373}, "Os": {"Vzz_1e21_V_per_m2": -17.7, "asymmetry": 0.0, "Vzz_axis": "along c", "isotope": "189Os", "quadrupole_coupling_size_MHz": 368, "highest_NQR_line_MHz": 184}, "I": {"Vzz_1e21_V_per_m2": 5.67, "asymmetry": 0.0, "isotope": "127I", "quadrupole_coupling_size_MHz": 94.4, "highest_NQR_line_MHz": 28.3}}}, "structure": {"cell": {"a": 4.162, "c": 33.28}, "sites": [["Th", "6c", 0, 0, 0.3791], ["Os", "3a", 0, 0, 0], ["I", "6c", 0, 0, 0.2177]], "relaxed_in": "r²SCAN+rVV10", "starting_structure": "a guess, made by putting other elements into a known structure and scaling its cell"}, "ground_state": {"method": "r²SCAN+rVV10", "program": "dft", "energy_above_hull_meV_per_atom": 0, "magnetic_order": "none"}, "notes_on_the_results": {"notes": ["By Löwdin's projections in the DFT code, Os's d orbitals hold 7.22 electrons, and dxy + dx²−y² − (dxz + dyz)/2 − dz² is −0.02, with z along the axis of Vzz. These counts move charge from anions to cations, so they compare only between sites with like neighbours, and to about 0.03 electron. A positive imbalance makes Vzz more positive, but uneven p orbitals, which aren't counted, often outweigh it.", "At Th and I, a coarser mesh of k-points may change the gradient by up to a quarter, or by 0.04 × 10²¹ V/m² where it is small."]}, "run_times": {"this_property": ["r²SCAN+rVV10 single point with electric field gradients (5 atoms, 2,646 k-points): 33 s on 4 vCPUs (AMD EPYC).", "r²SCAN+rVV10 single point with electric field gradients on a coarser k-mesh as a check (5 atoms, 1,250 k-points): 26 s on 4 vCPUs (Intel Xeon).", "r²SCAN+rVV10 single point (5 atoms, 675 k-points): 13 s on 4 vCPUs (AMD EPYC).", "Together these used 4.8 vCPU-minutes."]}}